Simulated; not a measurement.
{"formula": "Na2AgBr3", "space_group": "Immm", "property": "orbital make-up of the electronic states", "method": {"name": "r²SCAN+rVV10, with Löwdin's projections of the states", "program": "our DFT code", "known_error": "In our tests on 61 crystals, our DFT code and VASP agreed within 0.05 eV on a centre and 1 point on a share nine times in ten, but another choice of orbitals often changes a share by 10 to 60% of itself, and typically moves a centre by 0.1 eV, or by 0.3 for an early metal's d and 0.7 for a metal's p."}, "notes": ["Our DFT code projects the states on free atoms' orbitals, made orthogonal by Löwdin's method, and our own script averages over energy, so counts and shares are approximate.", "A shell's centre is the mean energy of the middle 80% of its filled states, over all its element's atoms, and its marks are the means around their 10% and 90% points. Its count includes its share of the bonds, so a formally empty shell has one too.", "Energies are from the valence-band top, and states are counted down to −12 eV, or −17 for Br 4p. A shell may have gaps between its marks, so its centre is a mean and needn't be a level. Weight in a distant band can pull a mark far out, and the centre too.", "The shares of the highest filled and the lowest empty state are means over any states that are degenerate with them. Those within 0.3 eV can differ, since a flatter band nearby can outweigh that state.", "These states are calculated without spin–orbit coupling, which would split Br 4p.", "The remaining notes are on the crystal's structure and ground state.", "r²SCAN+rVV10 puts Cu's and Ag's filled d levels too high, so such a compound's gap is typically 1 to 2 eV too narrow, and can close."], "caution": "Some of these results are doubtful; see the notes after them.", "structure": {"cell": {"a": 4.144, "b": 5.838, "c": 12.333}, "sites": [["Na", "4i", 0, 0, 0.3339], ["Ag", "2a", 0, 0, 0], ["Br", "2d", 0.5, 0, 0.5], ["Br", "4j", 0.5, 0, 0.1632]], "relaxed_in": "r²SCAN+rVV10", "starting_structure": "a calculated one from the Alexandria database"}, "values": {"filled_shells": {"Ag 4d": {"electrons_per_atom": 9.9, "centre_eV": -2.1, "lower_mark_eV": -3.4, "upper_mark_eV": -0.7}, "Br 4p": {"electrons_per_atom": 5.7, "centre_eV": -2.34, "lower_mark_eV": -3.6, "upper_mark_eV": -0.9}}, "shares_within_0.3_eV_of_the_valence_band_top_percent": {"Br 4p": 57, "Ag 4d": 41, "the rest": 2}, "shares_within_0.3_eV_of_the_conduction_band_bottom_percent": {"Br 4p": 7, "the rest": 93}, "shares_of_the_highest_filled_state_percent": {"Br 4p": 57, "Ag 4d": 41, "the rest": 2}, "shares_of_the_lowest_empty_state_percent": {"Br 4p": 4, "the rest": 96}}, "ground_state": {"method": "r²SCAN+rVV10", "program": "our DFT code", "energy_above_hull_meV_per_atom": 10, "magnetic_order": "none"}, "notes_on_the_results": {"notes": ["The rest of the states lies in shells that aren't named, such as most elements' outer s, or in no orbital, as between the atoms. At the conduction-band bottom it is so large that the named shells are a poor description. Most metals' empty p shells aren't projected on, so their neighbours' counts and shares take in part of that weight."]}, "run_times": {"this_property": ["Our DFT code, r²SCAN+rVV10 single point with density of states (6 atoms, 7×7×7 k-mesh, 14×14×14 k-mesh for the density of states): 14 s on 16 vCPUs (Intel Xeon)."]}}